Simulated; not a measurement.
{"formula": "KEu2Cl6", "space_group": "P-31m", "property": "Mössbauer parameters", "of": {"nucleus": "151Eu"}, "method": {"name": "r²SCAN+rVV10", "program": "dft", "known_error": "In our tests its isomer shifts missed 26 measured ones by 1.3 mm/s on average, of a range of 14."}, "notes": ["The parameters are for atoms at rest. Velocities are for the γ ray of 21.54 keV. The coupling is eQVzz, for the ground level's tabulated quadrupole moment Q of +903 mb (Stone, IAEA, INDC(NDS)-0833, 2021).", "The isomer shift is against EuF₃, from the density at the nucleus by a straight line that is fitted to the measured shifts of 26 sites. It spreads the shifts of Eu(II) about half as widely again as they are measured. For Eu(III) it has held only in oxides and a fluoride. Beside Cl and Br, r²SCAN left that ion partly divalent, and its shift 4 mm/s too low. We haven't compared this nucleus's calculated couplings with measured ones.", "Spin–orbit coupling is left out, which can move the gradients at and beside Eu. In our tests it moved some heavy elements' by next to nothing, and Bi's in Bi₂Se₃ by over half.", "The gradients are those of the magnetic state, whose order, uneven filling of the orbitals or slight distortion can give a site a gradient or an asymmetry that the structure's symmetry forbids.", "In a metal, Eu that is really trivalent or of intermediate valence can come out too nearly divalent, with a shift that is several mm/s too low.", "The remaining notes are on the crystal's structure and ground state.", "r²SCAN can make the volume of a compound of divalent Eu 5% too small."], "caution": "The crystal's structure or ground state is in some doubt; see the notes after the results.", "values": {"sites": {"Eu": {"isomer_shift_mm_per_s": -5.9, "quadrupole_coupling_mm_per_s": null}}}, "structure": {"cell": {"a": 7.271, "c": 6.292}, "sites": [["K", "1a", 0, 0, 0], ["Eu", "2d", "1/3", "2/3", 0.5], ["Cl", "6k", 0.3629, 0, 0.2605]], "relaxed_in": "r²SCAN+rVV10", "starting_structure": "a guess, made by putting other elements into another crystal's structure, and relaxing or resizing it with learned potentials"}, "ground_state": {"method": "r²SCAN+rVV10", "program": "dft", "energy_above_hull_meV_per_atom": 37, "magnetic_order": "ferromagnetic", "kind_of_order_is_decided_in_this_method": false}, "notes_on_the_results": {"notes": ["At Eu the calculation gives a quadrupole coupling eQVzz of +3.57 mm/s, from Vzz = +2.84 along c and η = 0, with Vzz in 10²¹ V/m².", "No quadrupole coupling is given as a value, since the f shell isn't half full, and this calculation can't be relied on for which of its orbitals are filled.", "No hyperfine field is given, since in our tests at Eu and Gd its contact part was 3 to 8 times the whole measured field.", "The remaining notes are on the crystal's structure and ground state.", "The magnetic order is undecided, since the lowest states are too close to rank with confidence.", "r²SCAN puts europium's filled 4f states too high, which often closes a gap, and then makes its magnetic order unreliable. In that functional the crystal's electrons nearly fill whole bands, so the real one may well be a semiconductor.", "r²SCAN+rVV10 can choose the wrong magnetic order in a metal."]}, "run_times": {"this_property": ["r²SCAN+rVV10 single point with electric field gradients, 2 runs (9 atoms, spin-polarised): 62 s (768 k-points) and 2.2 min (1,872 k-points) on 16 vCPUs (Intel Xeon)."]}}